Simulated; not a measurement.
{"formula": "SrGe(BO3)2", "space_group": "R-3", "property": "refractive index and optical absorption", "method": {"name": "r²SCAN by independent particles, moved to HSE06's gap, without excitons, local fields, phonons or spin–orbit coupling", "program": "dft", "known_error": "In our tests on 54 crystals with direct gaps over 1.2 eV, it missed the refractive index measured below the gap by 3% on average, while Abbe numbers were about a quarter too high, and absorption near the edge was often only half the measured."}, "notes": ["The onsets share the error of HSE06's gap. In our tests on 19 crystals other than halides to which it gave over 6 eV, HSE06 missed the measured gap, mostly an edge of absorption, by 0.65 eV on average, and was usually too narrow.", "The remaining notes are on the crystal's structure and ground state.", "The gap in r²SCAN is typically 20 to 30% too narrow, by our tests."], "values": {"refractive_index_at_long_wavelengths": 1.71, "electronic_permittivity": 2.93, "refractive_index_at_589_nm": 1.73, "refractive_index_at_589_nm_by_polarisation": {"across c": 1.75, "along c": 1.68}, "birefringence_at_long_wavelengths": 0.065, "birefringence_at_589_nm": 0.069, "abbe_number": 67, "onset_of_direct_absorption_at_1_per_μm_eV": 6.84, "onset_above_band_gap_eV": 0.34, "onset_of_direct_absorption_at_10_per_μm_eV": 7.07, "direct_absorption_at_589_nm_per_μm": 0, "efficiency_of_an_ideal_solar_cell_0.5_μm_thick_by_direct_absorption_percent": 0.0}, "structure": {"cell": {"a": 4.781, "c": 16.403}, "sites": [["Sr", "3a", 0, 0, 0], ["Ge", "3b", 0, 0, 0.5], ["B", "6c", 0, 0, 0.2293], ["O", "18f", 0.02, 0.416, 0.9008]], "relaxed_in": "r²SCAN", "starting_structure": "a calculated one, made by putting other elements into a structure from the Materials Project or the Crystallography Open Database and relaxing it with the learned potential PET-OMat"}, "ground_state": {"method": "r²SCAN", "program": "dft", "energy_above_hull_meV_per_atom": 14, "magnetic_order": "none"}, "notes_on_the_results": {"notes": ["Every transition is moved up by 1.17 eV, which makes the least direct gap 6.84 eV, as in HSE06. The band gap in HSE06 is 6.50 eV, and without phonons nothing is absorbed between the two.", "The transition across r²SCAN's least direct gap, at Γ, is allowed: its Kane energy 2|p|²/m is 2.7 eV, as a mean over polarisations (4.1 across c and 0.00 along c). That is summed over the 2 transitions within about 0.03 eV of the lowest.", "Some polarisation reaches 1 per μm at 6.84 eV, and at 7.06 eV all of them do, a spread of 0.22 eV. By axis, it is first reached at 6.84 eV across c and 7.06 eV along c.", "Up to 14 eV, the mean ε₂, smoothed, has peaks of 3.5 at 10.4 eV and 2.8 at 12.9 eV."]}, "run_times": {"this_property": ["HSE06 single point with band energies (10 atoms, 4×4×4 k-mesh, bands at 1 k-point): 26 s on 16 vCPUs (AMD EPYC).", "r²SCAN single point with independent-particle optics, 2 runs (10 atoms, 196 k-points): 11 s (1 k-point for the optics, 24 empty bands) and 2.1 min (33 empty bands) on 4 vCPUs (AMD EPYC).", "Together these used 16 vCPU-minutes."]}}